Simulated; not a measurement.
{"step": "CHNH2* → NH2* + CH*", "face": "Cu(111)", "about": "Part of a network of reactions for the thermal atomic layer deposition of Cu on itself. The slab was cut from the crystal at rev-vdW-DF2's lattice (a = 3.608 Å), and is 6.2 Å thick, with its lowest 50% of atoms held. In rev-vdW-DF2's tests of this slab with Cl, CO and an adatom, a finer k-mesh than the energies' moved an energy of adsorption by up to 0.02 eV (1.4%), a wider cell (where the site was the same) by 0.03 eV (2.2%), and more held layers by 0.04 eV (3.0%), where the percentages are of those energies' mean size.", "method": "Plane-wave PAW DFT in our DFT code. rev-vdW-DF2 made the structures and vibrations, from starts that learned potentials proposed, and r²SCAN+rVV10, optB88-vdW and RPBE are single points on those structures. optB88-vdW is close kin to rev-vdW-DF2, so their agreement shows little, and RPBE has no dispersion, so it binds large fragments too weakly. A star marks what is adsorbed. Each fragment is alone in its cell on a clean face, where a film that grows is crowded and rough. Energies are electronic, with no zero-point energy unless they say so. The slab is Cu64, with its lowest 32 atoms held, in a cell of 0.90 nm² by 22.5 Å, with a dipole correction. Its k-mesh is 2×2 shifted for structures and 4×4 shifted for energies, which are extrapolated from a Gaussian smearing of 0.2 eV. Each energy had a search for lower electronic states. rev-vdW-DF2's also tested for a magnet, and the other methods have spin only where it found one. Wavenumbers are with the slab held still, so by the reduced mass the stretch of a bond to one of its atoms is too low, by up to about half where that atom is much the lighter. Reactants and products are each at their lowest found, and apart, from runs that aren't among those timed here. Atoms count as bonded within 1.22 times the sum of their covalent radii plus 0.1 Å, and hollows of different stacking aren't told apart.", "search": "The learned potential PET-MAD began 18 scans and 40 guesses with the bonds half made, and refined the lowest, which it also tried at 24 other places. Another learned potential climbed from 32 copies of the lowest tops. DFT tried 4 of the lowest paths, and a lower one may exist. Moves between sites and conformers are taken to be faster than the step. One calculator jumped between all these structures, which is the likely cause of any warning on its trajectory's energy.", "known_errors": ["Against 15 barriers of small molecules on Ru, Rh, Ir and NiAl, derived from measurements (three are those of functionals that match molecular beams, one of them RPBE), the mean absolute error was 0.41 eV (46% of the mean size) in rev-vdW-DF2, 0.50 (55%) in r²SCAN+rVV10, 0.35 (39%) in optB88-vdW and 0.16 (18%) in RPBE. On average rev-vdW-DF2 put the 7 from the gas 0.56 eV (77%) too low, the 5 splittings on the surface 0.29 eV (31%) too low and the 3 recombinations 0.28 eV (22%) too high. In rev-vdW-DF2, 29 differences between them of over 0.2 eV (0.87 on average) were 58% off, and 86% had the right sign. So rev-vdW-DF2 missed our pass mark (0.2 eV and 25%, with differences under 50% off and 85% right in sign). RPBE met it. Trends between faces are barely tested. No measured case had a halogen, a precursor or a large ligand, or was on Mo or a silicide.", "A random 162 steps were searched again on PET-MAD alone, about three times as hard and from another seed. In rev-vdW-DF2 its top was over 0.1 eV lower (about 14% of a typical barrier) in 24, and that much higher in 11. Only 10 of the lower ones were converged saddles that lead to the products, and those were at most 0.5 eV lower.", "As a test of the program alone, VASP made r²SCAN+rVV10 single points on the same structures for 1099 steps of smaller fragments without spin. Its barriers differed from our DFT code's by a mean 0.004 eV (0.6% of their mean size), and by at most 0.03."], "outcome": "The top is a saddle that was converged on DFT's forces, with a negative curvature along its mode. DFT relaxations from its two sides gave the structures before and after it. Those could stop at 0.05 eV/Å, so either may be a shelf and no true minimum.", "top_above_the_reactants_eV": {"rev-vdW-DF2": 1.34, "r²SCAN+rVV10": 1.21, "optB88-vdW": 1.35, "RPBE": 1.52, "range": "0.31 eV, 23% of their mean size (0.14 eV without RPBE)"}, "reaction_energy_eV": {"rev-vdW-DF2": 0.47, "r²SCAN+rVV10": 0.22, "optB88-vdW": 0.48, "RPBE": 0.64, "range": "0.42 eV, 93% of their mean size (0.26 eV without RPBE)", "signs": "agree"}, "rates": {"about": "By transition-state theory, at kT/h over the highest in free energy of the top and the two sides, with no tunnelling, diffusion or count of equivalent paths. Where two fragments meet, a constant is per site, and is to be multiplied by both coverages. The adsorbate's atoms vibrate harmonically on a rigid slab, with imaginary modes and those under 50 cm⁻¹ raised to that, which understates the entropy of what is loosely bound.", "°C": [200, 300, 400], "forward": {"rev-vdW-DF2_zero_point_change_to_the_top_eV": -0.09, "rev-vdW-DF2_prefactor_over_the_top_at_300_°C_per_s": "7.3e+11", "log10_rate_constant_per_s": {"rev-vdW-DF2": [-1.5, 0.9, 2.5], "r²SCAN+rVV10": [-0.1, 2.0, 3.5], "optB88-vdW": [-1.6, 0.8, 2.4], "RPBE": [-3.4, -0.7, 1.2], "range": [3.3, 2.7, 2.3], "range_without_RPBE": [1.5, 1.2, 1.1]}}, "backward": {"rev-vdW-DF2_zero_point_change_to_the_top_eV": -0.01, "rev-vdW-DF2_prefactor_over_the_top_at_300_°C_per_s": "7.0e+12", "log10_rate_constant_per_s": {"rev-vdW-DF2": [3.7, 5.3, 6.4], "r²SCAN+rVV10": [2.4, 4.2, 5.5], "optB88-vdW": [3.7, 5.3, 6.4], "RPBE": [3.6, 5.2, 6.4], "range": [1.3, 1.1, 0.9], "range_without_RPBE": [1.3, 1.1, 0.9]}}}, "in_rev-vdW-DF2": {"apart": {"CHNH2*": "C to 2 Cu", "CH*": "C to 3 Cu", "NH2*": "N to 2 Cu"}, "along_the_path": {"before": {"eV_against_the_top_on_the_structures_mesh": -1.1, "parting_C1–N3_Å": 1.49, "bonded": "C to 2 Cu; N to 1 Cu"}, "top": {"eV_against_the_top_on_the_structures_mesh": 0.0, "parting_C1–N3_Å": 2.1, "bonded": "C to 3 Cu; N to 2 Cu"}, "after": {"eV_against_the_top_on_the_structures_mesh": -0.73, "parting_C1–N3_Å": 3.49, "bonded": "C to 3 Cu; N to 2 Cu"}}, "at_the_top": {"bonds_to_the_slab_Å": {"C1–Cu(s)": [1.92, 1.97, 1.97], "N3–Cu(s)": [2.02, 2.16]}, "own_bonds_Å": {"C1–H2": 1.1, "N3–H4": 1.03, "N3–H5": 1.02}, "bader_charge_e": -0.68, "bader_charges_e": {"C1": -0.48, "H2": 0.06, "N3": -0.99, "H4": 0.35, "H5": 0.38}, "work_function_eV": {"clean": 5.02, "with_it": 4.37}, "d_band_centre_of_the_bonded_atoms_when_clean_eV": -2.44, "largest_move_of_a_slab_atom_Å": 0.19, "wavenumbers_cm-1": "344i 172 221 357 381 487 508 611 731 743 881 1468 3022 3305 3432", "structure_Å": "C1 0.00 0.00 1.31; H2 -0.26 0.12 2.37; N3 2.02 -0.40 1.76; H4 2.51 0.26 2.38; H5 1.61 -1.13 2.34; Cu(s) -0.04 -1.44 0.05; Cu(s) -1.20 0.93 0.06; Cu(s) 1.34 0.92 0.19; Cu(s) 2.70 -1.32 0.09"}}, "run_times": ["a search for a fragment's poses with the learned potential PET-MAD (69 atoms): 125 s on 16 vCPUs (AMD EPYC).", "a search for a step's saddles with the learned potential PET-MAD (69 atoms): 1,147 s on 16 vCPUs (Intel Xeon).", "rev-vdW-DF2 search for a saddle and its ends in our DFT code, with the learned potential PET-MAD choosing the steps, 2 runs (69 atoms): 519 to 720 s each on 16 vCPUs (Intel Xeon).", "rev-vdW-DF2 relaxation of a slab in our DFT code (64 atoms): 33 s on 16 vCPUs (AMD EPYC).", "rev-vdW-DF2 single point on a slab in our DFT code, with a search for lower electronic states, 3 runs (64 to 69 atoms): 61 to 339 s each on 16 vCPUs (AMD EPYC, Intel Xeon).", "r²SCAN+rVV10 single point on a slab in our DFT code, with a search for lower electronic states, 2 runs (64 to 69 atoms): 156 to 221 s each on 16 vCPUs (AMD EPYC).", "optB88-vdW single point on a slab in our DFT code, with a search for lower electronic states, 2 runs (64 to 69 atoms): 51 to 164 s each on 16 vCPUs (AMD EPYC, Intel Xeon).", "RPBE single point on a slab in our DFT code, with a search for lower electronic states, 2 runs (64 to 69 atoms): 42 to 53 s each on 16 vCPUs (AMD EPYC).", "searches for saddles and their ends with a learned potential, and not DFT (69 atoms): 9 s on one shared H100.", "rev-vdW-DF2 force constants of an adsorbate by finite differences in our DFT code (69 atoms): 319 s on 16 vCPUs (AMD EPYC)."]}